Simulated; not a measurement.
{"formula": "CaNi2Si2", "space_group": "I4/mmm", "property": "surface energy and work function", "of": {"face": "(1 0 1)", "terminations": ["Ca, with Ni at 0.92 Å beneath it as cut", "Ni, with Si at 0.44 Å beneath it as cut"]}, "method": {"name": "r²SCAN on a slab", "program": "dft", "known_error": "In our r²SCAN tests, work functions were 0.2 eV too low on average and up to 0.7 (37 faces of 16 crystals), and five elements' mean surface energies within 21% of measurement; compounds' are untested."}, "notes": ["The slab has no spin, so any moment that Ni would take up at the face is left out.", "The surface stress is rough: in our test on one face of a metal, it went from 0.8 to 1.9 N/m with the mesh and the thickness.", "The cut breaks 19.4 Ca–Ni (3.12 Å), 19.4 Ca–Si (3.07 Å), 9.7 Ni–Ni (2.80 Å) and 9.7 Ni–Si (2.29 Å) bonds per nm², for the two new faces together.", "The slab's two sides differ, so its energy and stress are their means, and any pair of numbers is in the order of the terminations.", "The slab is bare and stoichiometric. A learned potential (PET-OMat) chose its cut and starting positions, from which r²SCAN relaxed it, with its middle held. A reconstruction may have been missed, and no other thickness was tried."], "values": {"mean_surface_energy_J_per_m2": 1.57, "work_function_eV": [2.21, 4.98], "mean_tensile_surface_stress_averaged_over_directions_N_per_m": 0.7, "outer_atoms_move_out_from_slab_middle_A": [{"Ca": -0.12}, {"Ni": -0.35}]}, "structure": {"cell": {"a": 3.96, "c": 9.65}, "sites": [["Ca", "2a", 0, 0, 0], ["Ni", "4d", 0, 0.5, 0.25], ["Si", "4e", 0, 0, 0.369]], "relaxed_in": "r²SCAN", "starting_structure": "a calculated one from the Materials Project", "slab": {"atoms": 20, "thickness_A": 14.7, "surface_cell": {"a": 3.96, "b": 5.58, "gamma": 110.8}}}, "ground_state": {"method": "r²SCAN", "program": "dft", "energy_above_hull_meV_per_atom": 0, "magnetic_order": "none"}, "notes_on_the_results": {"notes": ["Another cut of this face gives 1.5 J/m²."]}, "run_times": {"this_property": ["The learned potential PET-OMat, first guess at the structure, which DFT may not use (5 atoms): 14 s on 4 vCPUs (Intel Xeon).", "The learned potential PET-OMat, screening and relaxations of candidate slabs, 3 runs (at most 112 atoms): from 38 s (1 face) to 3.0 min (12 faces) on 16 vCPUs, summing to 4.3 min.", "r²SCAN relaxation in a fixed cell (30 atoms, 50 k-points, cell with vacuum, 4 steps): 4.8 min on 4 vCPUs (Intel Xeon Platinum 8488C).", "r²SCAN single point, 4 runs: from 9 s (5 atoms, 14×14×14 k-mesh) to 3.8 min (30 atoms, 98 k-points, cell with vacuum) on 4 vCPUs, summing to 5.0 min.", "r²SCAN relaxation in a fixed cell, 4 runs (cell with vacuum): from 18 s (15 atoms, 100 k-points, 4 steps) to 61 s (40 atoms, 35 k-points, 5 steps) on 16 vCPUs (AMD EPYC), summing to 2.5 min.", "r²SCAN single point, 2 runs: 39 s (5 atoms, 3,528 k-points) and 52 s (15 atoms, 196 k-points, cell with vacuum) on 4 vCPUs (AMD EPYC).", "r²SCAN single point, 4 runs: from 37 s (10 atoms, 1,260 k-points) to 79 s (40 atoms, 70 k-points, cell with vacuum) on 16 vCPUs (AMD EPYC), summing to 3.6 min.", "Together these used 3.6 vCPU-hours.", "These runs were for 5 cuts of its faces together."]}}